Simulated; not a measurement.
{"formula": "HfAgZn2", "space_group": "Cmcm", "property": "electric field gradients and quadrupole couplings", "method": {"name": "r²SCAN", "program": "dft", "known_error": "In our tests on 74 crystals, 83 quadrupole couplings of various elements lay typically 10% from the measured ones, and within 25% four times in five, though small ones can be far off."}, "notes": ["The gradients are for atoms at rest. Vzz is the tensor's principal value of largest size. A coupling is the size of eQVzz/h, for the isotope's tabulated quadrupole moment Q (Stone, IAEA, INDC(NDS)-0833, 2021).", "Spin–orbit coupling is left out, which can move the gradients at and beside Hf. In our tests it moved some heavy elements' by next to nothing, and Bi's in Bi₂Se₃ by over half."], "caution": "Some of these results are doubtful; see the notes after them.", "values": {"sites": {"Hf": {"Vzz_1e21_V_per_m2": -0.91, "asymmetry": 0.27, "isotope": "177Hf", "quadrupole_coupling_size_MHz": 73.9, "highest_NQR_line_MHz": 15.7}, "Ag": {"Vzz_1e21_V_per_m2": -3.38, "asymmetry": 1.0}, "Zn": {"Vzz_1e21_V_per_m2": 1.84, "asymmetry": 0.04, "Vzz_axis": "at 33° to its shortest bond (to Zn)", "isotope": "67Zn", "quadrupole_coupling_size_MHz": 5.42, "highest_NQR_line_MHz": 1.62}}}, "structure": {"cell": {"a": 4.286, "b": 9.923, "c": 6.281}, "sites": [["Hf", "4c", 0, 0.0816, 0.25], ["Ag", "4c", 0, 0.7945, 0.25], ["Zn", "8f", 0, 0.3811, 0.0514]], "relaxed_in": "r²SCAN", "starting_structure": "a guess, made by putting other elements into a known structure and scaling its cell"}, "ground_state": {"method": "r²SCAN", "program": "dft", "energy_above_hull_meV_per_atom": 127, "magnetic_order": "none"}, "notes_on_the_results": {"notes": ["Among the atoms of Zn, Vzz lies along 2 different directions.", "At Hf and Ag, a coarser mesh of k-points may change the gradient by up to a quarter, or by 0.04 × 10²¹ V/m² where it is small.", "Where the asymmetry is near 1, Vzz's sign and axis say little."]}, "run_times": {"this_property": ["r²SCAN single point with electric field gradients, 2 runs (8 atoms): 18 s (1,350 k-points) and 29 s (3,000 k-points) on 16 vCPUs (AMD EPYC)."]}}